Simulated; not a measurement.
{"formula": "C17H13NO4", "space_group": "P2_1", "property": "effective masses", "method": {"name": "r²SCAN+rVV10 without spin–orbit coupling or phonons, as the bare bands' conductivity masses, averaged over each edge's carriers at 300 K", "program": "The DFT code and BoltzTraP2 26.3.1"}, "notes": ["A carrier's mass is the harmonic mean over directions.", "The distance to the next band is the least at one k-point, among the states within 0.1 eV of the edge.", "A density-of-states mass gives the effective density of states at 300 K, and can lie under the conductivity mass where a band isn't parabolic.", "Values are capped at 50 mₑ. A heavier mass is only rough, and the interpolation's noise can make it far too light.", "Coordinates of k are in the reciprocal axes of the conventional cell.", "The remaining notes are on the crystal's structure and ground state.", "In a crystal of molecules, the gap in r²SCAN+rVV10 was typically 35 to 45% narrower than by G₀W₀ in our tests."], "values": {"electron_mass_mₑ": 7.7, "electron_masses_by_direction_mₑ": {"along a": 3.4, "along b": 11, "normal to the ab plane": "over 50"}, "electron_density_of_states_mass_mₑ": 9.1, "effective_density_of_conduction_states_at_300_K_per_cm3": 6.9e+20, "conduction_bottom_at": "near k = (0, 0.42, 0)", "distance_to_the_next_conduction_band_eV": 0.0, "hole_mass_mₑ": 15, "hole_masses_by_direction_mₑ": {"along b": 9.4, "at 17° from the normal to the ab plane": 15, "at 17° from a": 38}, "hole_density_of_states_mass_mₑ": 10, "effective_density_of_valence_states_at_300_K_per_cm3": 8e+20, "valence_top_at": "zone-boundary point k = (0.5, 0, 0)", "distance_to_the_next_valence_band_eV": 0.0}, "structure": {"cell": {"a": 5.729, "b": 7.771, "c": 14.773, "beta": 93.73}, "sites": [["C", "2a", 0.0329, 0, 0.108], ["C", "2a", 0.0358, 0.0113, 0.0147], ["C", "2a", 0.0462, 0.4709, 0.3114], ["C", "2a", 0.0524, 0.9917, 0.3118], ["C", "2a", 0.075, 0.9914, 0.4054], ["C", "2a", 0.2122, 0.0763, 0.1636], ["C", "2a", 0.2163, 0.0962, 0.973], ["C", "2a", 0.2214, 0.0724, 0.2615], ["C", "2a", 0.2465, 0.5667, 0.3571], ["C", "2a", 0.2647, 0.072, 0.4526], ["C", "2a", 0.3961, 0.1702, 0.0256], ["C", "2a", 0.395, 0.1618, 0.1208], ["C", "2a", 0.4153, 0.6588, 0.3212], ["C", "2a", 0.4109, 0.1536, 0.3103], ["C", "2a", 0.4323, 0.1541, 0.4054], ["C", "2a", 0.4246, 0.7409, 0.8248], ["C", "2a", 0.4616, 0.6951, 0.225], ["H", "2a", 0.0533, 0.4252, 0.5564], ["H", "2a", 0.0947, 0.4262, 0.7227], ["H", "2a", 0.1054, 0.4531, 0.0271], ["H", "2a", 0.1082, 0.4313, 0.8625], ["H", "2a", 0.2132, 0.1057, 0.8998], ["H", "2a", 0.1985, 0.547, 0.1862], ["H", "2a", 0.2462, 0.5618, 0.4305], ["H", "2a", 0.277, 0.067, 0.5259], ["H", "2a", 0.2821, 0.8101, 0.8531], ["H", "2a", 0.2843, 0.8032, 0.6971], ["H", "2a", 0.4193, 0.7194, 0.5605], ["H", "2a", 0.4624, 0.7355, 1.0056], ["H", "2a", 0.5409, 0.7243, 0.3674], ["O", "2a", 0.0269, 0.4557, 0.2256], ["O", "2a", 0.0973, 0.9078, 0.6371], ["O", "2a", 0.333, 0.6222, 0.1595], ["O", "2a", 0.3786, 0.2935, 0.7905], ["N", "2a", 0.4205, 0.7362, 0.7361]], "relaxed_in": "r²SCAN+rVV10", "starting_structure": "a measured one from the Crystallography Open Database"}, "ground_state": {"method": "r²SCAN+rVV10", "program": "dft", "energy_above_hull_meV_per_atom": 190, "magnetic_order": "none"}, "notes_on_the_results": {"notes": ["Electrons, whose edge lies at a point near k = (0, 0.42, 0): 3.44 mₑ along a, 11.0 along b and 99 normal to the ab plane, with a harmonic mean of 7.66. Their density-of-states mass, with all bands and valleys, is 9.14 mₑ. At the edge's own wavevector, the next band lies 0.01 eV higher. Among the states within 0.1 eV of the edge, that vertical distance falls to zero.", "The remaining notes are on the crystal's structure and ground state.", "Its volume ends 5% smaller than in the measured structure from which it began. The calculation leaves out thermal and zero-point expansion."], "on_the_method": {"known_error": "We have no test on crystals of molecules or on bands as narrow as its electrons' and holes', whose masses depend strongly on the functional, and whose real carriers often hop as small polarons."}}, "run_times": {"this_property": ["r²SCAN+rVV10 single point with band energies, 5 runs (70 atoms, 16 k-points): from 10 s (bands at 2 k-points) to 3.9 min (bands at 320 k-points) on 16 vCPUs (AMD EPYC), summing to 6.9 min.", "BoltzTraP2, band interpolation and Boltzmann transport (70 atoms, 10 bands, 190 irreducible k-points): 3 s on 4 vCPUs (AMD EPYC).", "Together these used 1.8 vCPU-hours."]}}